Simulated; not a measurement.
{"formula": "YWN3", "space_group": "Ama2", "property": "lattice thermal conductivity", "of": {"temperature_K": 600}, "method": {"name": "the phonons' Boltzmann equation with three-phonon, four-phonon and isotope scattering, and wave-like tunnelling between branches, on forces from r²SCAN", "program": "The DFT code, phono3py 4.13 and FourPhonon 1.3, with our own scripts for the force constants", "known_error": "In our test of r²SCAN near 300 K on 7 crystals with such strongly damped phonons, it was typically a factor of 1.4 from the measured value, and mostly too low."}, "notes": ["The crystal is taken as perfectly ordered, and any mixing of its elements on one kind of site, as in a solid solution, would usually lower the conductivity, and greatly if their masses differ widely.", "The conductivity is a mean over directions, for the perfect lattice as it is at 0 K, whether or not that survives to this temperature.", "The force constants were fitted to the forces in 142 randomly displaced supercells, with Born charges found by perturbation theory with r²SCAN.", "The strongest bonds set the cubic forces' share, which says little of a loosely held atom.", "The carriers' medians are weighted by the heat that each mode carries, and that of the free path needn't be the product of the other two. These medians follow whichever modes still carry the heat, so more scattering can raise them.", "The carriers' speed along a direction is only its part that way, and the figures that name no direction are of the mean.", "Branches are counted from the lowest at each wavevector.", "The phonons' mesh has 990 wavevectors, and a listed mode's share of the heat is that of all its equivalent wavevectors together. The modes nearest Γ also stand for the longer waves that the mesh misses, so their shares, and those of the lowest frequencies, depend on the mesh.", "Tunnelling between branches is in the conductivity, and is left out of the shares of the heat and of the medians.", "The grains' walls are taken to scatter every phonon. The values by axis within one grain have the bulk crystal's tunnelling.", "Wavevectors q are in the reciprocal axes of the conventional cell. After ≡ comes the shortest equivalent one.", "The values leave out spin–orbit coupling.", "The remaining notes are on the crystal's structure and ground state.", "The gap in r²SCAN is typically 20 to 30% too narrow, by our tests."], "caution": "Some of these results are doubtful; see the notes after them.", "values": {"conductivity_W_per_m_K": 3.1, "conductivity_by_axis_W_per_m_K": {"a": 5.1, "b": 2.5, "c": 1.9}, "isotopically_pure_conductivity_W_per_m_K": 3.1, "conductivity_in_100_nm_grains_W_per_m_K": 2.4, "conductivity_by_axis_within_one_100_nm_grain_W_per_m_K": {"a": 4.0, "b": 1.8, "c": 1.5}, "frequency_below_which_heat_is_carried_in_100_nm_grains_cm-1": {"50%": 82, "90%": 361}, "percent_of_heat_by_the_lowest_three_branches_in_100_nm_grains": 55, "lattice_thermal_diffusivity_mm2_per_s": 1.2, "isochoric_heat_capacity_MJ_per_m3_K": 2.54, "heat_carriers": {"median_free_path_nm": 16, "median_speed_km_per_s": 3.0, "median_lifetime_ps": 4.7, "percent_of_heat_capacity_that_carries_half_the_heat": 0.78}, "heat_carriers_along_the_best_direction": {"median_speed_km_per_s": 2.7, "median_lifetime_ps": 3.6, "percent_of_heat_capacity_that_carries_half_the_heat": 0.84}, "heat_carriers_along_the_worst_direction": {"median_speed_km_per_s": 2.0, "median_lifetime_ps": 5.3, "percent_of_heat_capacity_that_carries_half_the_heat": 0.37}, "frequency_below_which_heat_is_carried_cm-1": {"50%": 60, "90%": 216}, "percent_of_heat_by_frequency_cm-1": {"0 to 100": 70, "100 to 200": 20, "200 to 300": 2, "300 to 400": 3, "400 to 500": 1, "500 to 600": 1, "over 600": 4}, "percent_of_heat_by_branch": {"1": 18, "2": 26, "3": 21, "4": 8, "5": 4, "6": 4, "7 to 30": 18}, "modes_that_carry_the_most_heat": [{"branch": 1, "at": "q = (1/15, 0, 0)", "equivalent_wavevectors": 2, "frequency_cm-1": 21, "speed_km_per_s": 3.5, "lifetime_ps": 120, "percent_of_heat": 4.9}, {"branch": 2, "at": "q = (0, 1/3, 0)", "equivalent_wavevectors": 2, "frequency_cm-1": 26, "speed_km_per_s": 3.2, "lifetime_ps": 78, "percent_of_heat": 3.9}, {"branch": 3, "at": "q = (1/15, 0, 0)", "equivalent_wavevectors": 2, "frequency_cm-1": 40, "speed_km_per_s": 6.6, "lifetime_ps": 20, "percent_of_heat": 3.0}, {"branch": 3, "at": "q = (1/15, 1/3, 0)", "equivalent_wavevectors": 4, "frequency_cm-1": 58, "speed_km_per_s": 5.9, "lifetime_ps": 10, "percent_of_heat": 2.5}, {"branch": 3, "at": "q = (0, 1/3, 0)", "equivalent_wavevectors": 2, "frequency_cm-1": 41, "speed_km_per_s": 5.3, "lifetime_ps": 17, "percent_of_heat": 2.2}, {"branch": 2, "at": "q = (0, 1/3, 1/11)", "equivalent_wavevectors": 4, "frequency_cm-1": 33, "speed_km_per_s": 3.2, "lifetime_ps": 30, "percent_of_heat": 2.2}, {"branch": 2, "at": "q = (1/15, 0, 0)", "equivalent_wavevectors": 2, "frequency_cm-1": 21, "speed_km_per_s": 3.6, "lifetime_ps": 40, "percent_of_heat": 1.8}, {"branch": 3, "at": "q = (1/15, 1/3, 1/11)", "equivalent_wavevectors": 8, "frequency_cm-1": 63, "speed_km_per_s": 5.4, "lifetime_ps": 4.9, "percent_of_heat": 1.8}], "heat_capacity_weighted_anharmonic_linewidth_percent_of_frequency": 4.7, "cubic_forces_at_classical_thermal_displacements_percent_of_harmonic": 18, "four_phonon_percent_of_heat_carrying_phonons_scattering": 10, "tunnelling_percent_of_conductivity": 13}, "structure": {"cell": {"a": 3.746, "b": 14.556, "c": 5.427}, "sites": [["Y", "4b", 0.25, 0.1704, 0], ["W", "4b", 0.25, 0.4117, 0.0486], ["N", "4b", 0.25, 0.0553, 0.6384], ["N", "4b", 0.25, 0.3033, 0.2284], ["N", "4b", 0.25, 0.3827, 0.7273]], "relaxed_in": "r²SCAN", "starting_structure": "a calculated one from the Materials Project"}, "ground_state": {"method": "r²SCAN", "program": "dft", "energy_above_hull_meV_per_atom": 35, "magnetic_order": "none"}, "notes_on_the_results": {"notes": ["The conductivity would be 10% higher without four-phonon scattering, and 1% lower in the relaxation-time approximation.", "Our own correction for the longest sound waves, which phono3py's mesh samples poorly, gives 12% of the conductivity.", "Tunnelling isn't calculated again for the mean values without four-phonon scattering, with one isotope of each element and in grains, but is held at 0.39 W/(m K).", "By the fitted force constants, the lowest optical mode at Γ is 71 cm⁻¹, moving the atoms mostly along c, with 52% of its kinetic energy on W, 33% on Y and 15% on N; and the lowest mode of the waves that double the cell, at the zone-boundary point q = (0, 0, 1) ≡ (0, 1, 0), is 44 cm⁻¹, moving the atoms mostly along c, with 50% of its kinetic energy on W, 35% on Y and 15% on N.", "At 600 K its phonons are strongly damped. Heat then also shifts their frequencies, which is left out, and can change the value by a third or more.", "A separate calculation of its harmonic spectrum, by frozen waves, found no imaginary mode at its own wavevectors.", "The remaining notes are on the crystal's structure and ground state.", "The crystal lies 35 meV per atom above another structure of this formula, one from our own calculations in space group Pnma."]}, "run_times": {"this_property": ["Drawing of randomly displaced supercells: 2 s on 4 vCPUs (AMD EPYC).", "r²SCAN single point, 102 runs: from 8 s (50 atoms, 9 k-points) to 24 s (50 atoms, 3×3×3 k-mesh) on 16 vCPUs (AMD EPYC), summing to 22 min.", "r²SCAN single point, 44 runs: from 17 s (30 atoms, 12 k-points) to 31 s (30 atoms, 20 k-points) on 4 vCPUs (AMD EPYC), summing to 17 min.", "r²SCAN DFPT permittivity and Born charges with their ground state (10 atoms, 96 k-points, further k-points of its own for the field's response): 16 s on 16 vCPUs (AMD EPYC).", "phono3py and FourPhonon, phonon Boltzmann transport with three-phonon scattering and randomly sampled four-phonon processes, after a fit of force constants to given forces (10 atoms, 990 three-phonon q-points): 3.6 min on 16 vCPUs (AMD EPYC).", "Together these used 8.1 vCPU-hours."]}}